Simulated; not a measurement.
{"formula": "BaGe2O5", "space_group": "Cmce", "property": "point defect", "of": {"defect": "Cl on O's site", "site": ["O", "8e", 0.25, 0.2536, 0.25]}, "method": {"name": "r²SCAN supercell at one k-point, searched from several starting structures in PBEsol, relaxed in VASP, given its energies by single points in our DFT code, corrected for its size, and set against HSE06's band edges", "program": "VASP 6.6.1 for the supercells' structures, with our DFT code for their energies, our DFT code for the band edges and the permittivity, and pydefect 0.10.1 for the correction", "known_error": "Twenty donors' levels were 0.15 eV from measured ones on average, but the seven deeper than 0.1 eV were 0.4 off and the worst 1.4; formation energies were 0.5 eV off for Schottky and Frenkel pairs, nearly all in halides, and a like calculation of neutral oxygen vacancies was 0.8 eV off. All those tests but the oxygen vacancies' had VASP's energies for the supercells, and not our DFT code's. The cells weren't relaxed again in our DFT code, which would usually change the energies only slightly."}, "notes": ["The remaining notes are on the crystal's structure and ground state.", "The measured crystal that matches it was made under high pressure, and may be only metastable at normal pressure.", "The gap in r²SCAN is typically 20 to 30% too narrow, by our tests."], "caution": "Some of these results are doubtful; see the notes after them.", "values": {"host_band_gap_eV": 3.91, "stable_charges": [1, 0], "transition_levels": [{"charges": "+1/0", "above_valence_band_eV": 3.88, "below_conduction_band_eV": 0.02, "kind": "shallow donor"}], "formation_energy_with_fermi_level_at_valence_band_top_eV": {"+1": -0.52, "0": 3.37}, "formation_energy_with_fermi_level_in_mid_gap_eV": 1.44, "growth_for_these_energies": {"favours_the_defect": "most", "chemical_potentials_from_elements_at_0_K_eV": {"Cl": -2.39, "O": -2.81}, "in_equilibrium_with": ["the phases into which the crystal would decompose, in its place", "elemental Ge", "solid BaGe₄O₉ from the Materials Project", "solid BaCl₂ from the Materials Project"]}}, "structure": {"cell": {"a": 5.546, "b": 9.874, "c": 14.359}, "sites": [["Ba", "8f", 0, 0.1629, 0.0806], ["Ge", "8f", 0, -0.0041, 0.359], ["Ge", "8f", 0, 0.1721, 0.8176], ["O", "8e", 0.25, 0.2536, 0.25], ["O", "8f", 0, -0.0055, 0.2386], ["O", "8f", 0, 0.1676, 0.3989], ["O", "16g", 0.2437, 0.0903, 0.9063]], "relaxed_in": "r²SCAN", "starting_structure": "a measured one from the Crystallography Open Database"}, "ground_state": {"method": "r²SCAN", "program": "our DFT code", "energy_above_hull_meV_per_atom": 29, "magnetic_order": "none"}, "notes_on_the_results": {"notes": ["Charges from +1 to −1 were calculated, in a supercell of 96 atoms whose images lie 9.7 Å apart. There, at one mean-value k-point, away from Γ, VASP relaxed ten defect structures with PBEsol, and then, with r²SCAN, the best at each charge that the defect held. A relaxation stops, often at its first step in the second functional, once it is predicted to gain under 4 meV more in the first or 8 meV in the second, and that gain is counted. One that runs out of steps may have up to 50 meV left. The size correction (after Kumagai and Oba) uses a static permittivity of 11.1 to 14.9 by axis. Of three sites it is on the one that is lowest at a charge of +1, by 0.78 and 0.81 eV in PBEsol. Its other charges were started only there, and on another site its levels may differ. Of the four sites that O has, only three were calculated.", "Aligned by the mean electrostatic potential, HSE06's valence-band top lies 0.86 eV below r²SCAN's, and its conduction-band bottom 0.31 eV above r²SCAN's, whose gap is 2.74 eV with the supercell's settings. Unless it is said below, a deep level stays put while those edges move, so its depth changes by that edge's shift.", "The formation energies and levels are from single points in our DFT code with r²SCAN, at the same k-point, on the structures that VASP relaxed: the perfect cell's and the defect's at charges of +1, 0 and −1. The elements' energies are our DFT code's too, as the chemical potentials are. The structures, the spins, the orbitals that decide which states count and the band masses are VASP's. So are r²SCAN's own gap and band edges above.", "The level (+1/0) is shallow: no deeper state of its electron was found by a search that began in PBEsol, and a hydrogen-like model with a calculated band mass of 0.32 free-electron masses binds it by roughly 0.024 eV.", "At a charge of +1, it has 2 Ge at 2.30 Å, 4 O at 2.70 to 2.75 Å and 2 Ba at 3.05 Å, where O had 2 Ge at 1.84 Å, 2 O at 2.69 Å and 2 Ba at 2.94 Å, and lies 0.3 Å off the site.", "These energies put the crystal 29 meV per atom above its competing phases of other formulas, which is within the functional's error, so it is taken as level with them, which narrows the chemical potentials' range or fixes them.", "At a charge of −1 the extra electrons spread widely from each of the search's usual starting structures that settled in PBEsol, whose conduction band lies too low. So three distorted starting structures were relaxed again at a k-point where that band lies 0.78 eV higher. The lowest structure that kept those electrons localised was relaxed in r²SCAN at the usual k-point, and kept them there too.", "With the Fermi level at the valence-band top, the formation energy is 8.16 eV at a charge of −1. By these runs that charge is never stable, and in a larger cell the defect may not keep it.", "Cl₂ and O₂ are taken as no richer than at 1000 K and 1 bar, and all else is at 0 K. With the Fermi level less than 0.52 eV above the valence-band top its energy is below zero, so it would form until it had pushed the Fermi level back.", "Only the nearest neighbours are listed, so longer bonds may be left out. HSE06 often makes so wide a gap too narrow, by a few tenths of an eV or, in the widest, by over 2 eV, so levels may lie further from one edge or both than is given, and one just inside the true gap may be missed. The edges' error also passes into the formation energies of charged states, and of those with a shallow or localised carrier."]}, "run_times": {"this_property": ["Our DFT code, r²SCAN single point, 5 runs: from 18 s (32 atoms, 32 k-points) to 68 s (96 atoms, 1 k-point, spin-polarised) on 4 vCPUs, summing to 3.2 min.", "Our DFT code, HSE06 single point (32 atoms, 32 k-points): 2.7 min on 16 vCPUs (AMD EPYC).", "Our DFT code, r²SCAN single point with band energies (32 atoms, 54 k-points, bands at 4 k-points): 33 s on 4 vCPUs (AMD EPYC).", "Our DFT code, r²SCAN DFPT Γ-point phonons, permittivity and Born charges with their ground state (32 atoms, 50 k-points, further k-points of its own for the field's response): 3.4 min on 16 vCPUs (AMD EPYC).", "pydefect, finite-size charge corrections, 13 runs: 2 to 4 s each on 4 vCPUs (AMD EPYC), summing to 31 s.", "Its runs, timed or not, include those on the perfect crystal, and any on an element, but not those behind its hull of competing phases."]}}